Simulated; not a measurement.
{"formula": "Sr2GdOsO6", "space_group": "C2/m", "property": "magnetic ground state among collinear orders", "method": {"name": "r²SCAN", "program": "dft", "known_error": "On compounds whose moments are Gd's in our tests, it told rightly whether a magnet has a net moment or is an antiferromagnet in 74 of 88, and gave a net moment to 14 of the 68 antiferromagnets. Its competing phases and elements may have used any of our builds. Put on one zero, their energies agreed within 0.13 meV per atom in nine of ten, but about one magnetic run in fifty ended in another state."}, "notes": ["The moments are spins alone, and a site's is that within a sphere whose radius is about 0.4 of its atom's shortest bond. That holds only a third to three quarters of a 4d or 5d ion's spin.", "A label such as O1 counts that element's sites, in the structure's order.", "The values with spin–orbit coupling rest on a further run, with no atom moved and the spins started along c. All the others leave it out.", "The magnetic orders were compared without spin–orbit coupling, which is strong on Os, and can change which is lowest."], "caution": "Some of these results are doubtful; see the notes after them.", "structure": {"cell": {"a": 10.016, "b": 5.822, "c": 5.892, "beta": 124.8}, "sites": [["Sr", "4i", 0.2461, 0, 0.7332], ["Gd", "2a", 0, 0, 0], ["Os", "2d", 0, 0.5, 0.5], ["O", "4i", 0.2699, 0, 0.1837], ["O", "8j", 0.0484, 0.264, 0.3183]], "relaxed_in": "r²SCAN", "starting_structure": "a calculated one, made by putting other elements into a structure from the Materials Project or the Crystallography Open Database and relaxing it with the learned potential PET-OMat"}, "values": {"magnetic_order": "antiferromagnetic", "kind_of_order_is_decided_in_this_method": true, "net_moment_μB_per_formula_unit": 0.0, "site_moments_μB": {"Gd": [6.82, -6.82], "Os": [1.37, -1.37], "O1": [0.11, -0.11], "O2": [0.1, -0.1]}, "with_spin_orbit": {"sizes_of_spin_moments_μB": {"Gd": 6.79, "Os": 1.33}}, "without_it_on_the_same_k_points": {"sizes_of_spin_moments_μB": {"Gd": 6.82, "Os": 1.37}}, "list_of_orders": [{"order": "the ground state's order (spins opposed in half of the Os–Os pairs at 5.79 Å, all at 5.82 Å, 2/3 at 5.89 Å, half of the Gd–Gd pairs at 5.79 Å, all at 5.82 Å, all of the Gd–Os pairs at 4.11 Å and half at 4.14 Å)", "energy_meV_per_magnetic_atom": -41}, {"order": "spins opposed in all of the Os–Os pairs at 5.79 Å, none at 5.82 Å, 2/3 at 5.89 Å, all of the Gd–Gd pairs at 5.79 Å, none at 5.82 Å, none of the Gd–Os pairs at 4.11 Å and all at 4.14 Å", "energy_meV_per_magnetic_atom": -40}, {"order": "spins opposed in half of the Os–Os pairs at 5.79 Å, all at 5.82 Å, 2/3 at 5.89 Å, all of the Gd–Gd pairs at 5.79 Å, none at 5.82 Å, half of the Gd–Os pairs at 4.11 Å and half at 4.14 Å", "energy_meV_per_magnetic_atom": -37}, {"order": "Gd opposed to Os (spins opposed in none of the Os–Os pairs at 5.79 Å, none at 5.82 Å, none at 5.89 Å, none of the Gd–Gd pairs at 5.79 Å, none at 5.82 Å, all of the Gd–Os pairs at 4.11 Å and all at 4.14 Å)", "energy_meV_per_magnetic_atom": -27}, {"order": "parallel spins", "energy_meV_per_magnetic_atom": 0}]}, "ground_state": {"method": "r²SCAN", "program": "dft", "energy_above_hull_meV_per_atom": 6}, "notes_on_the_results": {"notes": ["By their coarse meshes of k-points, the list's energies can be several meV off.", "The crystal lies 6 meV per atom above another structure of this formula, one built by analogy with a form of Sr₂YOsO₆, in space group P2_1/c.", "Os spins are opposed in half of the Os–Os pairs at 5.79 Å and in all at 5.82 Å. Gd spins are opposed in half of the Gd–Gd pairs at 5.79 Å and in all at 5.82 Å. The spins form alternating (111) layers, 2.9 Å apart.", "This is the lowest state found from ten collinear starts. The list's distances and energies, per Gd or Os atom, are from rougher runs with fewer k-points, on the structure relaxed from parallel spins. With the full k-points, and relaxed only where that promised a gain, this state lies 41 meV per Gd or Os atom below parallel spins. Relaxing this order promised next to no gain, so its structure is the one to which the parallel start relaxed. The list leaves out further states, from −34 up.", "Without a U, the gap in r²SCAN of a compound with moments on an open d shell can be several times too narrow."]}}